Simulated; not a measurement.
{"series": "A molecule breaks one of a surface atom's bonds (the etchant: CH₃F; the proton's relay: none; the surface: amorphous SiO₂ with 4.1 F per nm²; the site: 1; the atom's end groups at first: F; the kind of bond: one to the solid; the earlier steps' gas: HF)", "what_changes": "the number of earlier steps on that atom", "about": "These values are gathered from the members' own records, and the series may have further members that aren't given here. A pair of members is compared in the methods that have both. The methods disagree on it if two put it in opposite orders, each by more than any stated margin, and it's otherwise too close to tell if one is within that margin. Signs are counted likewise. A percentage is null where the mean size is within the margin. Agreement between methods doesn't show that they're right.", "quantities": [{"quantity": "the barrier from the lowest earlier minimum on the surface to the saddle, in eV", "methods_and_checks": ["Plane-wave PAW DFT on slabs in VASP 6.6.1, with no zero-point terms. A learned potential proposed the structures, r²SCAN+rVV10 converged them, and any other method is a single point on those. Where 17 saddles from the same search were set against experiments, mostly for small molecules on silicon and metals, r²SCAN+rVV10's energy from the gas was off by 0.38 eV on average (70% of their mean size), and too low in 16. Against seven measured activation energies of eliminations from silanes, halodisilanes and germanes in the gas, r²SCAN+rVV10 with zero-point terms was off by 0.18 eV on average (8%), and missed our mark on the changes between like reactions (0.28 eV off, or about 100% of their mean size). On those molecules ωB97M-V (7%) and CCSD(T) (5%) met our marks. The highest step of one atom's removal didn't predict the measured activation energies of eight whole etches of Si and SiO₂, and missed our mark. Three of those, all by halogens or their atoms, had a stage for which no path to a stable product was found, and the other five were off by 0.8 eV on average (about 80%). These checks, and any counts of repeated searches, are from calculations in our DFT code, another code. The quickest 26 of 28 steps that were searched afresh in both codes had the same sort of outcome, though in one a search found only a part of the path. Their r²SCAN+rVV10 barriers and other energies differed by a mean 0.018 eV (under 2%), and by at most 0.05 eV but for two reaction energies (0.13 and 0.28 eV), whose searches probably found different products. The other 2 weren't compared. RPBE has no dispersion term, so can put a state that dispersion binds, as it does a large adsorbed molecule, far too high. The methods' agreement is therefore also counted without it. A value “on a cluster” is a hybrid's on the slab, corrected to the named method on a cluster that is cut from it, and so isn't independent of that hybrid's."], "members": [{"member": "0, (*O)₃SiF, bond to *O (a back bond)", "note": "Its own record lists a doubt.", "r²SCAN+rVV10": 2.63, "CCSD(T) on a cluster": 2.92, "HSE06-D3(BJ)": 2.91, "rev-vdW-DF2": 2.52, "RPBE": 2.74, "ωB97M-V on a cluster": 2.79}, {"member": "1, (*O)₂SiF₂, bond to *O (a back bond)", "note": "Its own record lists a doubt.", "r²SCAN+rVV10": 2.3, "CCSD(T) on a cluster": 2.67, "HSE06-D3(BJ)": 2.62, "rev-vdW-DF2": 2.27, "RPBE": 2.8, "ωB97M-V on a cluster": 2.52}, {"member": "2, (*O)SiF₃, bond to *O (a back bond)", "note": "Its own record lists a doubt.", "r²SCAN+rVV10": 2.69, "CCSD(T) on a cluster": 3.1, "HSE06-D3(BJ)": 3.05, "rev-vdW-DF2": 2.74, "RPBE": 3.6, "ωB97M-V on a cluster": 2.92}], "agreement": {"margin": 0.03, "all methods but CCSD(T) on a cluster and RPBE and ωB97M-V on a cluster": {"on_each_member's_sign": {"agree": 3, "disagree": 0}, "on_each_pair's_order": {"agree": 3, "disagree": 0}}, "all methods": {"on_each_member's_sign": {"agree": 3, "disagree": 0}, "on_each_pair's_order": {"agree": 2, "disagree": 1}}, "HSE06-D3(BJ) against r²SCAN+rVV10": {"on_each_member's_sign": {"agree": 3, "disagree": 0}, "on_each_pair's_order": {"agree": 3, "disagree": 0}, "mean_difference": 0.32, "mean_absolute_difference_as_percent_of_the_mean_size": 12.6, "mean_absolute_difference_in_changes_between_members_as_percent_of_their_mean_size": 20.5}, "rev-vdW-DF2 against r²SCAN+rVV10": {"on_each_member's_sign": {"agree": 3, "disagree": 0}, "on_each_pair's_order": {"agree": 3, "disagree": 0}, "mean_difference": -0.03, "mean_absolute_difference_as_percent_of_the_mean_size": 2.5, "mean_absolute_difference_in_changes_between_members_as_percent_of_their_mean_size": 41.0}, "CCSD(T) on a cluster against r²SCAN+rVV10": {"on_each_member's_sign": {"agree": 3, "disagree": 0}, "on_each_pair's_order": {"agree": 3, "disagree": 0}, "mean_difference": 0.357, "mean_absolute_difference_as_percent_of_the_mean_size": 14.0, "mean_absolute_difference_in_changes_between_members_as_percent_of_their_mean_size": 30.8}, "RPBE against r²SCAN+rVV10": {"on_each_member's_sign": {"agree": 3, "disagree": 0}, "on_each_pair's_order": {"agree": 2, "disagree": 1}, "mean_difference": 0.507, "mean_absolute_difference_as_percent_of_the_mean_size": 19.9, "mean_absolute_difference_in_changes_between_members_as_percent_of_their_mean_size": 205.1}, "ωB97M-V on a cluster against r²SCAN+rVV10": {"on_each_member's_sign": {"agree": 3, "disagree": 0}, "on_each_pair's_order": {"agree": 3, "disagree": 0}, "mean_difference": 0.203, "mean_absolute_difference_as_percent_of_the_mean_size": 8.0, "mean_absolute_difference_in_changes_between_members_as_percent_of_their_mean_size": 17.9}}}, {"quantity": "the largest rise on the whole way from the reactants to the products, any desorption included, in eV", "methods_and_checks": ["Plane-wave PAW DFT on slabs in VASP 6.6.1, with no zero-point terms. A learned potential proposed the structures, r²SCAN+rVV10 converged them, and any other method is a single point on those. Where 17 saddles from the same search were set against experiments, mostly for small molecules on silicon and metals, r²SCAN+rVV10's energy from the gas was off by 0.38 eV on average (70% of their mean size), and too low in 16. Against seven measured activation energies of eliminations from silanes, halodisilanes and germanes in the gas, r²SCAN+rVV10 with zero-point terms was off by 0.18 eV on average (8%), and missed our mark on the changes between like reactions (0.28 eV off, or about 100% of their mean size). On those molecules ωB97M-V (7%) and CCSD(T) (5%) met our marks. The highest step of one atom's removal didn't predict the measured activation energies of eight whole etches of Si and SiO₂, and missed our mark. Three of those, all by halogens or their atoms, had a stage for which no path to a stable product was found, and the other five were off by 0.8 eV on average (about 80%). These checks, and any counts of repeated searches, are from calculations in our DFT code, another code. The quickest 26 of 28 steps that were searched afresh in both codes had the same sort of outcome, though in one a search found only a part of the path. Their r²SCAN+rVV10 barriers and other energies differed by a mean 0.018 eV (under 2%), and by at most 0.05 eV but for two reaction energies (0.13 and 0.28 eV), whose searches probably found different products. The other 2 weren't compared. RPBE has no dispersion term, so can put a state that dispersion binds, as it does a large adsorbed molecule, far too high. The methods' agreement is therefore also counted without it. A value “on a cluster” is a hybrid's on the slab, corrected to the named method on a cluster that is cut from it, and so isn't independent of that hybrid's."], "members": [{"member": "0, (*O)₃SiF, bond to *O (a back bond)", "note": "Its own record lists a doubt.", "r²SCAN+rVV10": 2.63, "CCSD(T) on a cluster": 2.92, "HSE06-D3(BJ)": 2.91, "rev-vdW-DF2": 2.52, "RPBE": 2.95, "ωB97M-V on a cluster": 2.79}, {"member": "1, (*O)₂SiF₂, bond to *O (a back bond)", "note": "Its own record lists a doubt.", "r²SCAN+rVV10": 2.3, "CCSD(T) on a cluster": 2.67, "HSE06-D3(BJ)": 2.62, "rev-vdW-DF2": 2.27, "RPBE": 2.96, "ωB97M-V on a cluster": 2.52}, {"member": "2, (*O)SiF₃, bond to *O (a back bond)", "note": "Its own record lists a doubt.", "r²SCAN+rVV10": 2.69, "CCSD(T) on a cluster": 3.1, "HSE06-D3(BJ)": 3.05, "rev-vdW-DF2": 2.74, "RPBE": 3.6, "ωB97M-V on a cluster": 2.92}], "agreement": {"margin": 0.03, "all methods but CCSD(T) on a cluster and RPBE and ωB97M-V on a cluster": {"on_each_member's_sign": {"agree": 3, "disagree": 0}, "on_each_pair's_order": {"agree": 3, "disagree": 0}}, "all methods": {"on_each_member's_sign": {"agree": 3, "disagree": 0}, "on_each_pair's_order": {"agree": 2, "disagree": 0, "too_close_to_tell": 1}}, "HSE06-D3(BJ) against r²SCAN+rVV10": {"on_each_member's_sign": {"agree": 3, "disagree": 0}, "on_each_pair's_order": {"agree": 3, "disagree": 0}, "mean_difference": 0.32, "mean_absolute_difference_as_percent_of_the_mean_size": 12.6, "mean_absolute_difference_in_changes_between_members_as_percent_of_their_mean_size": 20.5}, "rev-vdW-DF2 against r²SCAN+rVV10": {"on_each_member's_sign": {"agree": 3, "disagree": 0}, "on_each_pair's_order": {"agree": 3, "disagree": 0}, "mean_difference": -0.03, "mean_absolute_difference_as_percent_of_the_mean_size": 2.5, "mean_absolute_difference_in_changes_between_members_as_percent_of_their_mean_size": 41.0}, "CCSD(T) on a cluster against r²SCAN+rVV10": {"on_each_member's_sign": {"agree": 3, "disagree": 0}, "on_each_pair's_order": {"agree": 3, "disagree": 0}, "mean_difference": 0.357, "mean_absolute_difference_as_percent_of_the_mean_size": 14.0, "mean_absolute_difference_in_changes_between_members_as_percent_of_their_mean_size": 30.8}, "RPBE against r²SCAN+rVV10": {"on_each_member's_sign": {"agree": 3, "disagree": 0}, "on_each_pair's_order": {"agree": 2, "disagree": 0, "too_close_to_tell": 1}, "mean_difference": 0.63, "mean_absolute_difference_as_percent_of_the_mean_size": 24.8, "mean_absolute_difference_in_changes_between_members_as_percent_of_their_mean_size": 151.3}, "ωB97M-V on a cluster against r²SCAN+rVV10": {"on_each_member's_sign": {"agree": 3, "disagree": 0}, "on_each_pair's_order": {"agree": 3, "disagree": 0}, "mean_difference": 0.203, "mean_absolute_difference_as_percent_of_the_mean_size": 8.0, "mean_absolute_difference_in_changes_between_members_as_percent_of_their_mean_size": 17.9}}}, {"quantity": "the saddle's energy from the gas, in eV", "methods_and_checks": ["Plane-wave PAW DFT on slabs in VASP 6.6.1, with no zero-point terms. A learned potential proposed the structures, r²SCAN+rVV10 converged them, and any other method is a single point on those. Where 17 saddles from the same search were set against experiments, mostly for small molecules on silicon and metals, r²SCAN+rVV10's energy from the gas was off by 0.38 eV on average (70% of their mean size), and too low in 16. Against seven measured activation energies of eliminations from silanes, halodisilanes and germanes in the gas, r²SCAN+rVV10 with zero-point terms was off by 0.18 eV on average (8%), and missed our mark on the changes between like reactions (0.28 eV off, or about 100% of their mean size). On those molecules ωB97M-V (7%) and CCSD(T) (5%) met our marks. The highest step of one atom's removal didn't predict the measured activation energies of eight whole etches of Si and SiO₂, and missed our mark. Three of those, all by halogens or their atoms, had a stage for which no path to a stable product was found, and the other five were off by 0.8 eV on average (about 80%). These checks, and any counts of repeated searches, are from calculations in our DFT code, another code. The quickest 26 of 28 steps that were searched afresh in both codes had the same sort of outcome, though in one a search found only a part of the path. Their r²SCAN+rVV10 barriers and other energies differed by a mean 0.018 eV (under 2%), and by at most 0.05 eV but for two reaction energies (0.13 and 0.28 eV), whose searches probably found different products. The other 2 weren't compared. RPBE has no dispersion term, so can put a state that dispersion binds, as it does a large adsorbed molecule, far too high. The methods' agreement is therefore also counted without it. A value “on a cluster” is a hybrid's on the slab, corrected to the named method on a cluster that is cut from it, and so isn't independent of that hybrid's."], "members": [{"member": "0, (*O)₃SiF, bond to *O (a back bond)", "note": "Its own record lists a doubt.", "r²SCAN+rVV10": 2.28, "CCSD(T) on a cluster": 2.62, "HSE06-D3(BJ)": 2.6, "rev-vdW-DF2": 2.21, "RPBE": 2.95, "ωB97M-V on a cluster": 2.47}, {"member": "1, (*O)₂SiF₂, bond to *O (a back bond)", "note": "Its own record lists a doubt.", "r²SCAN+rVV10": 1.95, "CCSD(T) on a cluster": 2.38, "HSE06-D3(BJ)": 2.35, "rev-vdW-DF2": 1.98, "RPBE": 2.96, "ωB97M-V on a cluster": 2.23}, {"member": "2, (*O)SiF₃, bond to *O (a back bond)", "note": "Its own record lists a doubt.", "r²SCAN+rVV10": 2.34, "CCSD(T) on a cluster": 2.76, "HSE06-D3(BJ)": 2.71, "rev-vdW-DF2": 2.39, "RPBE": 3.45, "ωB97M-V on a cluster": 2.58}], "agreement": {"margin": 0.03, "all methods but CCSD(T) on a cluster and RPBE and ωB97M-V on a cluster": {"on_each_member's_sign": {"agree": 3, "disagree": 0}, "on_each_pair's_order": {"agree": 3, "disagree": 0}}, "all methods": {"on_each_member's_sign": {"agree": 3, "disagree": 0}, "on_each_pair's_order": {"agree": 2, "disagree": 0, "too_close_to_tell": 1}}, "HSE06-D3(BJ) against r²SCAN+rVV10": {"on_each_member's_sign": {"agree": 3, "disagree": 0}, "on_each_pair's_order": {"agree": 3, "disagree": 0}, "mean_difference": 0.363, "mean_absolute_difference_as_percent_of_the_mean_size": 16.6, "mean_absolute_difference_in_changes_between_members_as_percent_of_their_mean_size": 20.5}, "rev-vdW-DF2 against r²SCAN+rVV10": {"on_each_member's_sign": {"agree": 3, "disagree": 0}, "on_each_pair's_order": {"agree": 3, "disagree": 0}, "mean_difference": 0.00333, "mean_absolute_difference_as_percent_of_the_mean_size": 2.3, "mean_absolute_difference_in_changes_between_members_as_percent_of_their_mean_size": 30.8}, "CCSD(T) on a cluster against r²SCAN+rVV10": {"on_each_member's_sign": {"agree": 3, "disagree": 0}, "on_each_pair's_order": {"agree": 3, "disagree": 0}, "mean_difference": 0.397, "mean_absolute_difference_as_percent_of_the_mean_size": 18.1, "mean_absolute_difference_in_changes_between_members_as_percent_of_their_mean_size": 23.1}, "RPBE against r²SCAN+rVV10": {"on_each_member's_sign": {"agree": 3, "disagree": 0}, "on_each_pair's_order": {"agree": 2, "disagree": 0, "too_close_to_tell": 1}, "mean_difference": 0.93, "mean_absolute_difference_as_percent_of_the_mean_size": 42.5, "mean_absolute_difference_in_changes_between_members_as_percent_of_their_mean_size": 112.8}, "ωB97M-V on a cluster against r²SCAN+rVV10": {"on_each_member's_sign": {"agree": 3, "disagree": 0}, "on_each_pair's_order": {"agree": 3, "disagree": 0}, "mean_difference": 0.237, "mean_absolute_difference_as_percent_of_the_mean_size": 10.8, "mean_absolute_difference_in_changes_between_members_as_percent_of_their_mean_size": 23.1}}}, {"quantity": "the adsorption energy, in eV", "methods_and_checks": ["Plane-wave PAW DFT on slabs in VASP 6.6.1, with no zero-point terms. A learned potential proposed the structures, r²SCAN+rVV10 converged them, and any other method is a single point on those. Where 17 saddles from the same search were set against experiments, mostly for small molecules on silicon and metals, r²SCAN+rVV10's energy from the gas was off by 0.38 eV on average (70% of their mean size), and too low in 16. Against seven measured activation energies of eliminations from silanes, halodisilanes and germanes in the gas, r²SCAN+rVV10 with zero-point terms was off by 0.18 eV on average (8%), and missed our mark on the changes between like reactions (0.28 eV off, or about 100% of their mean size). On those molecules ωB97M-V (7%) and CCSD(T) (5%) met our marks. The highest step of one atom's removal didn't predict the measured activation energies of eight whole etches of Si and SiO₂, and missed our mark. Three of those, all by halogens or their atoms, had a stage for which no path to a stable product was found, and the other five were off by 0.8 eV on average (about 80%). These checks, and any counts of repeated searches, are from calculations in our DFT code, another code. The quickest 26 of 28 steps that were searched afresh in both codes had the same sort of outcome, though in one a search found only a part of the path. Their r²SCAN+rVV10 barriers and other energies differed by a mean 0.018 eV (under 2%), and by at most 0.05 eV but for two reaction energies (0.13 and 0.28 eV), whose searches probably found different products. The other 2 weren't compared. RPBE has no dispersion term, so can put a state that dispersion binds, as it does a large adsorbed molecule, far too high. The methods' agreement is therefore also counted without it. A value “on a cluster” is a hybrid's on the slab, corrected to the named method on a cluster that is cut from it, and so isn't independent of that hybrid's."], "members": [{"member": "0, (*O)₃SiF, bond to *O (a back bond)", "note": "Its own record lists a doubt.", "r²SCAN+rVV10": -0.35, "CCSD(T) on a cluster": -0.31, "HSE06-D3(BJ)": -0.31, "rev-vdW-DF2": -0.31, "RPBE": 0.21, "ωB97M-V on a cluster": -0.31}, {"member": "1, (*O)₂SiF₂, bond to *O (a back bond)", "note": "Its own record lists a doubt.", "r²SCAN+rVV10": -0.35, "CCSD(T) on a cluster": -0.28, "HSE06-D3(BJ)": -0.27, "rev-vdW-DF2": -0.28, "RPBE": 0.17, "ωB97M-V on a cluster": -0.3}, {"member": "2, (*O)SiF₃, bond to *O (a back bond)", "note": "Its own record lists a doubt.", "r²SCAN+rVV10": -0.35, "CCSD(T) on a cluster": -0.34, "HSE06-D3(BJ)": -0.34, "rev-vdW-DF2": -0.35, "RPBE": -0.16, "ωB97M-V on a cluster": -0.34}], "agreement": {"margin": 0.03, "all methods but CCSD(T) on a cluster and RPBE and ωB97M-V on a cluster": {"on_each_member's_sign": {"agree": 3, "disagree": 0}, "on_each_pair's_order": {"agree": 0, "disagree": 0, "too_close_to_tell": 3}}, "all methods": {"on_each_member's_sign": {"agree": 1, "disagree": 2}, "on_each_pair's_order": {"agree": 0, "disagree": 1, "too_close_to_tell": 2}}, "HSE06-D3(BJ) against r²SCAN+rVV10": {"on_each_member's_sign": {"agree": 3, "disagree": 0}, "on_each_pair's_order": {"agree": 0, "disagree": 0, "too_close_to_tell": 3}, "mean_difference": 0.0433, "mean_absolute_difference_as_percent_of_the_mean_size": 12.4, "mean_absolute_difference_in_changes_between_members_as_percent_of_their_mean_size": null}, "rev-vdW-DF2 against r²SCAN+rVV10": {"on_each_member's_sign": {"agree": 3, "disagree": 0}, "on_each_pair's_order": {"agree": 0, "disagree": 0, "too_close_to_tell": 3}, "mean_difference": 0.0367, "mean_absolute_difference_as_percent_of_the_mean_size": 10.5, "mean_absolute_difference_in_changes_between_members_as_percent_of_their_mean_size": null}, "CCSD(T) on a cluster against r²SCAN+rVV10": {"on_each_member's_sign": {"agree": 3, "disagree": 0}, "on_each_pair's_order": {"agree": 0, "disagree": 0, "too_close_to_tell": 3}, "mean_difference": 0.04, "mean_absolute_difference_as_percent_of_the_mean_size": 11.4, "mean_absolute_difference_in_changes_between_members_as_percent_of_their_mean_size": null}, "RPBE against r²SCAN+rVV10": {"on_each_member's_sign": {"agree": 1, "disagree": 2}, "on_each_pair's_order": {"agree": 0, "disagree": 0, "too_close_to_tell": 3}, "mean_difference": 0.423, "mean_absolute_difference_as_percent_of_the_mean_size": 121.0, "mean_absolute_difference_in_changes_between_members_as_percent_of_their_mean_size": null}, "ωB97M-V on a cluster against r²SCAN+rVV10": {"on_each_member's_sign": {"agree": 3, "disagree": 0}, "on_each_pair's_order": {"agree": 0, "disagree": 0, "too_close_to_tell": 3}, "mean_difference": 0.0333, "mean_absolute_difference_as_percent_of_the_mean_size": 9.5, "mean_absolute_difference_in_changes_between_members_as_percent_of_their_mean_size": null}}}, {"quantity": "the reaction energy, in eV", "methods_and_checks": ["Plane-wave PAW DFT on slabs in VASP 6.6.1, with no zero-point terms. A learned potential proposed the structures, r²SCAN+rVV10 converged them, and any other method is a single point on those. Where 17 saddles from the same search were set against experiments, mostly for small molecules on silicon and metals, r²SCAN+rVV10's energy from the gas was off by 0.38 eV on average (70% of their mean size), and too low in 16. Against seven measured activation energies of eliminations from silanes, halodisilanes and germanes in the gas, r²SCAN+rVV10 with zero-point terms was off by 0.18 eV on average (8%), and missed our mark on the changes between like reactions (0.28 eV off, or about 100% of their mean size). On those molecules ωB97M-V (7%) and CCSD(T) (5%) met our marks. The highest step of one atom's removal didn't predict the measured activation energies of eight whole etches of Si and SiO₂, and missed our mark. Three of those, all by halogens or their atoms, had a stage for which no path to a stable product was found, and the other five were off by 0.8 eV on average (about 80%). These checks, and any counts of repeated searches, are from calculations in our DFT code, another code. The quickest 26 of 28 steps that were searched afresh in both codes had the same sort of outcome, though in one a search found only a part of the path. Their r²SCAN+rVV10 barriers and other energies differed by a mean 0.018 eV (under 2%), and by at most 0.05 eV but for two reaction energies (0.13 and 0.28 eV), whose searches probably found different products. The other 2 weren't compared. RPBE has no dispersion term, so can put a state that dispersion binds, as it does a large adsorbed molecule, far too high. The methods' agreement is therefore also counted without it. A value “on a cluster” is a hybrid's on the slab, corrected to the named method on a cluster that is cut from it, and so isn't independent of that hybrid's."], "members": [{"member": "0, (*O)₃SiF, bond to *O (a back bond)", "note": "Its own record lists a doubt. It's to the lowest product found, which is at another bond or site than the path. The path's own is +0.54 eV in r²SCAN+rVV10.", "r²SCAN+rVV10": -1.35, "HSE06-D3(BJ)": -1.36, "rev-vdW-DF2": -1.34, "RPBE": -1.08}, {"member": "1, (*O)₂SiF₂, bond to *O (a back bond)", "note": "Its own record lists a doubt.", "r²SCAN+rVV10": -0.52, "CCSD(T) on a cluster": -0.43, "HSE06-D3(BJ)": -0.39, "rev-vdW-DF2": -0.41, "RPBE": 0.28, "ωB97M-V on a cluster": -0.42}, {"member": "2, (*O)SiF₃, bond to *O (a back bond)", "note": "Its own record lists a doubt.", "r²SCAN+rVV10": -0.05, "CCSD(T) on a cluster": -0.06, "HSE06-D3(BJ)": -0.01, "rev-vdW-DF2": -0.13, "RPBE": -0.34, "ωB97M-V on a cluster": -0.02}], "agreement": {"margin": 0.03, "all methods but RPBE and CCSD(T) on a cluster and ωB97M-V on a cluster": {"on_each_member's_sign": {"agree": 2, "disagree": 0, "too_close_to_tell": 1}, "on_each_pair's_order": {"agree": 3, "disagree": 0}}, "all methods": {"on_each_member's_sign": {"agree": 1, "disagree": 1, "too_close_to_tell": 1}, "on_each_pair's_order": {"agree": 2, "disagree": 1}}, "HSE06-D3(BJ) against r²SCAN+rVV10": {"on_each_member's_sign": {"agree": 2, "disagree": 0, "too_close_to_tell": 1}, "on_each_pair's_order": {"agree": 3, "disagree": 0}, "mean_difference": 0.0533, "mean_absolute_difference_as_percent_of_the_mean_size": 9.4, "mean_absolute_difference_in_changes_between_members_as_percent_of_their_mean_size": 10.8}, "rev-vdW-DF2 against r²SCAN+rVV10": {"on_each_member's_sign": {"agree": 3, "disagree": 0}, "on_each_pair's_order": {"agree": 3, "disagree": 0}, "mean_difference": 0.0133, "mean_absolute_difference_as_percent_of_the_mean_size": 10.4, "mean_absolute_difference_in_changes_between_members_as_percent_of_their_mean_size": 14.6}, "RPBE against r²SCAN+rVV10": {"on_each_member's_sign": {"agree": 2, "disagree": 1}, "on_each_pair's_order": {"agree": 2, "disagree": 1}, "mean_difference": 0.26, "mean_absolute_difference_as_percent_of_the_mean_size": 70.8, "mean_absolute_difference_in_changes_between_members_as_percent_of_their_mean_size": 83.8}, "CCSD(T) on a cluster against r²SCAN+rVV10": {"on_each_member's_sign": {"agree": 2, "disagree": 0}, "on_each_pair's_order": {"agree": 1, "disagree": 0}, "mean_difference": 0.04, "mean_absolute_difference_as_percent_of_the_mean_size": 17.5, "mean_absolute_difference_in_changes_between_members_as_percent_of_their_mean_size": 21.3}, "ωB97M-V on a cluster against r²SCAN+rVV10": {"on_each_member's_sign": {"agree": 1, "disagree": 0, "too_close_to_tell": 1}, "on_each_pair's_order": {"agree": 1, "disagree": 0}, "mean_difference": 0.065, "mean_absolute_difference_as_percent_of_the_mean_size": 22.8, "mean_absolute_difference_in_changes_between_members_as_percent_of_their_mean_size": 14.9}}}]}